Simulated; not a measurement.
{"formula": "Ca2Cu", "space_group": "Pnma", "property": "surface energy and work function", "of": {"face": "(1 0 0)", "termination": "Cu, with 2 Ca at 0.18 Å beneath it as cut"}, "method": {"name": "r²SCAN+rVV10 on a slab", "program": "dft", "known_error": "In our r²SCAN tests, work functions were 0.2 eV too low on average and up to 0.7 (37 faces of 16 crystals), and five elements' mean surface energies within 21% of measurement; compounds' are untested."}, "notes": ["The surface stress is rough: in our test on one face of a metal, it went from 0.8 to 1.9 N/m with the mesh and the thickness.", "Layers, chains or molecules can stay where the learned potential left them, with forces under the limit, so the outer atoms' moves are unsure.", "The cut breaks 16.8 Ca–Ca (3.72 to 3.83 Å), 10.1 Ca–Cu (2.97 to 3.39 Å) and 3.4 Cu–Cu (2.46 Å) bonds per nm², for the two new faces together.", "The slab is bare and stoichiometric. A learned potential (PET-OMat) chose its cut and starting positions, from which r²SCAN+rVV10 relaxed it. A reconstruction may have been missed, and no other thickness was tried."], "values": {"surface_energy_J_per_m2": 0.72, "work_function_eV": 2.95, "tensile_surface_stress_averaged_over_directions_N_per_m": 0.2, "outer_atoms_move_out_from_slab_middle_A": {"Cu": -0.55}}, "structure": {"cell": {"a": 6.053, "b": 4.128, "c": 14.454}, "sites": [["Ca", "4c", 0.1326, 0.25, 0.1646], ["Ca", "4c", 0.3649, 0.25, 0.909], ["Cu", "4c", 0.3952, 0.25, 0.5152]], "relaxed_in": "r²SCAN+rVV10", "starting_structure": "a calculated one from the Materials Project", "slab": {"atoms": 24, "thickness_A": 12.1, "surface_cell": {"a": 4.13, "b": 14.45, "gamma": 90.0}}}, "ground_state": {"method": "r²SCAN+rVV10", "program": "dft", "energy_above_hull_meV_per_atom": 0, "magnetic_order": "none"}, "notes_on_the_results": {"notes": ["Another cut of this face gives 0.66 J/m²."]}, "run_times": {"this_property": ["The learned potential PET-OMat, first guess at the structure, which DFT may not use (12 atoms): 17 s on 4 vCPUs (AMD EPYC).", "The learned potential PET-OMat, screening and relaxations of candidate slabs, 3 runs (at most 112 atoms): from 48 s (1 face) to 3.2 min (14 faces) on 16 vCPUs (AMD EPYC), summing to 4.8 min.", "r²SCAN+rVV10 relaxation in a fixed cell, 4 runs (cell with vacuum): from 26 s (12 atoms, 54 k-points, 4 steps) to 72 s (24 atoms, 27 k-points, 4 steps) on 16 vCPUs (AMD EPYC), summing to 2.9 min.", "r²SCAN+rVV10 single point, 7 runs: from 21 s (12 atoms, 630 k-points) to 96 s (24 atoms, 56 k-points, cell with vacuum) on 16 vCPUs (AMD EPYC), summing to 5.1 min.", "Together these used 3.4 vCPU-hours.", "These runs were for 4 cuts of its faces together."]}}